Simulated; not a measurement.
{"formula": "ZnGa2O4", "space_group": "Fd-3m", "property": "surface energy and band edges", "of": {"face": "(1 1 0)", "termination": "half a plane of O, with half a plane of Ga at 0.14 Å, half a plane of O at 0.27 Å and ZnGaO2 at 1.61 Å beneath it as cut"}, "method": {"name": "r²SCAN on a slab, with HSE06 for the band edges that are marked so", "program": "dft", "known_error": "In our tests on ten faces, ionisation energies were on average 0.4 eV off in HSE06 and 0.8 in r²SCAN, and up to 1.1 and 1.7 too low (MgO), and seven faces' affinities 0.3 and 0.4 eV off on average, and up to 0.9 and 1.2; the surface energy is untested."}, "notes": ["The band edges are the crystal's own, and leave out the face's states in the gap.", "The cut isn't flat, but goes round some atoms.", "The cut breaks 16.3 Ga–O (1.99 Å) and 4.1 Zn–O (1.97 Å) bonds per nm², for the two new faces together.", "The slab is bare and stoichiometric. A learned potential (PET-OMat) chose its cut and starting positions, from which r²SCAN relaxed it, with its middle held. A reconstruction may have been missed.", "The remaining notes are on the crystal's structure and ground state.", "The gap in r²SCAN is typically 20 to 30% too narrow, by our tests."], "caution": "The crystal's structure or ground state is in some doubt; see the notes after the results.", "values": {"surface_energy_J_per_m2": 1.75, "ionisation_energy_eV": 7.74, "electron_affinity_eV": 4.51, "ionisation_energy_hse06_eV": 8.51, "electron_affinity_hse06_eV": 4.11, "gap_at_face_eV": 2.25, "filled_surface_states_above_valence_top_eV": 0.99, "tensile_surface_stress_averaged_over_directions_N_per_m": -0.6, "outer_atoms_move_out_from_slab_middle_A": {"O": 0.08}}, "structure": {"origin_choice": 2, "cell": {"a": 8.328}, "sites": [["Zn", "8a", 0.125, 0.125, 0.125], ["Ga", "16d", 0.5, 0.5, 0.5], ["O", "32e", 0.2616, 0.2616, 0.2616]], "relaxed_in": "r²SCAN", "starting_structure": "a calculated one from the Materials Project", "slab": {"atoms": 84, "thickness_A": 17.7, "surface_cell": {"a": 5.89, "b": 8.33, "gamma": 90.0}}}, "ground_state": {"method": "r²SCAN", "program": "dft", "energy_above_hull_meV_per_atom": 0, "magnetic_order": "none"}, "notes_on_the_results": {"notes": ["The remaining notes are on the crystal's structure and ground state.", "Learned potentials relaxed some other structures of this formula and put them higher, and DFT didn't calculate them, so one may still be lower."]}, "run_times": {"this_property": ["The learned potential PET-OMat, first guess at the structure, which DFT may not use (14 atoms): 12 s on 4 vCPUs (Intel Xeon).", "The learned potential PET-OMat, screening and relaxations of candidate slabs, 3 runs (at most 128 atoms): from 1.8 min (1 face) to 4.2 min (8 faces) on 16 vCPUs (Intel Xeon), summing to 7.9 min.", "r²SCAN relaxation in a fixed cell, 6 runs (cell with vacuum): from 69 s (56 atoms, 6 k-points, 5 steps) to 8.1 min (140 atoms, 12 k-points, 4 steps) on 16 vCPUs (AMD EPYC), summing to 29 min.", "r²SCAN single point, 8 runs (cell with vacuum): from 28 s (56 atoms, 12 k-points) to 3.1 min (140 atoms, 9 k-points) on 16 vCPUs (AMD EPYC), summing to 11 min.", "r²SCAN single point, 4 runs: from 6 s (28 atoms, 54 k-points) to 78 s (56 atoms, 6 k-points, cell with vacuum) on 4 vCPUs (AMD EPYC), summing to 1.9 min.", "r²SCAN single point with band energies, 3 runs (cell with vacuum): from 4.2 min (84 atoms, 12 k-points, bands at 22 k-points) to 20 min (140 atoms, 9 k-points, bands at 16 k-points) on 16 vCPUs, summing to 40 min.", "r²SCAN single point with band energies (14 atoms, 4×4×4 k-mesh, bands at 1 k-point): 2 s on 4 vCPUs (AMD EPYC).", "HSE06 single point with band energies (14 atoms, 4×4×4 k-mesh, bands at 1 k-point): 53 s on 16 vCPUs (AMD EPYC).", "HSE06 single point, 3 runs (cell with vacuum): from 13 min (56 atoms, 6 k-points) to 57 min (84 atoms, 6 k-points) on 16 vCPUs (AMD EPYC), summing to 2.0 h.", "Together these used 56 vCPU-hours.", "These runs were for 3 cuts of its faces together."]}}